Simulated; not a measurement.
{"material": "amorphous Hf₇₀Zr₂₀Al₁₀ oxide", "nominal_atomic_percent": {"Al": 3.39, "Hf": 23.73, "O": 66.1, "Zr": 6.78}, "how_its_cells_were_made": "The learned potential PET-MAD-S 1.6 cooled 6 melts of about 101 atoms (starting temperature 4200 to 4500 K) at 93 to 98 K/ps, with its pressure corrected to DFT's, to 45% of their starting temperature, and then to 300 K in a few ps. VASP, in r²SCAN+rVV10 without spin, then relaxed each glass's atoms and volume at 0 K. Springs kept the hot anions from pairing. So fast a quench leaves more disorder than a real glass has, and the composition may really crystallise or unmix.", "cell": "Number 6 of 6. One cell's values scatter about the glass's.", "atoms_in_the_cell": {"Al": 2, "Hf": 24, "O": 65, "Zr": 7}, "structure": {"method": "A learned potential's quench, last relaxed in r²SCAN+rVV10 by our DFT code.", "cubic_cell_side_angstrom": 10.576, "positions_angstrom": {"Al": [[7.14, 8.34, 7.74], [2.33, 6.45, 7.62]], "Hf": [[3.03, 1.45, 9.48], [4.07, 8.48, 9.19], [0.56, 3.58, 7.3], [3.64, 2.39, 6.43], [3.11, 0.11, 3.47], [1.08, 9.6, 8.41], [0.7, 1.3, 1.17], [6.29, 0.67, 7.64], [6.22, 0.83, 4.13], [8.95, 6.8, 9.43], [9.51, 0.05, 6.22], [9.09, 6.53, 2.57], [0.96, 8.56, 1.03], [0.92, 2.69, 4.11], [5.8, 8.1, 4.39], [8.65, 2.95, 2.22], [8.79, 10.2, 2.87], [8.49, 6.28, 5.89], [6.18, 4.85, 3.58], [8.41, 2.75, 9.37], [3.39, 3.44, 1.8], [0.84, 4.52, 10.47], [6.61, 8.34, 0.82], [8.98, 10.22, 10.04]], "O": [[2.82, 8.05, 0.4], [1.94, 2.72, 0.17], [3.06, 10.15, 8.59], [7.42, 6.61, 3.93], [9.6, 3.57, 4.01], [7.04, 4.76, 5.79], [10.35, 2.0, 6.05], [9.78, 9.47, 4.49], [9.13, 7.39, 7.44], [2.01, 7.87, 8.55], [7.91, 4.81, 2.29], [9.85, 0.19, 8.27], [1.93, 10.17, 1.85], [4.35, 2.18, 0.36], [4.87, 0.98, 2.6], [2.18, 1.9, 2.59], [10.37, 8.59, 9.78], [0.38, 7.64, 2.62], [7.7, 6.63, 0.5], [2.67, 5.06, 0.73], [5.5, 1.55, 5.88], [6.96, 6.54, 8.44], [4.96, 6.17, 4.78], [4.59, 1.65, 8.18], [7.74, 9.9, 6.92], [8.4, 8.26, 2.13], [7.1, 3.04, 0.44], [5.2, 4.94, 1.59], [5.42, 7.77, 2.39], [6.69, 7.5, 6.19], [7.17, 0.9, 9.46], [7.81, 2.25, 7.45], [10.39, 3.21, 9.11], [7.79, 8.63, 9.47], [1.26, 0.35, 10.01], [1.91, 6.59, 5.91], [4.12, 4.3, 6.39], [8.38, 4.76, 9.51], [7.47, 1.26, 2.43], [10.17, 1.35, 2.95], [6.93, 3.04, 3.95], [2.57, 1.35, 5.0], [2.16, 2.3, 7.87], [9.3, 1.57, 0.26], [7.53, 10.11, 0.97], [5.2, 7.07, 10.38], [2.93, 6.63, 3.17], [10.09, 10.03, 1.24], [4.32, 3.81, 3.64], [1.8, 3.74, 5.68], [1.83, 4.24, 3.21], [4.75, 9.84, 4.55], [10.39, 3.55, 1.35], [10.39, 6.23, 0.33], [5.58, 9.29, 8.02], [0.65, 9.42, 6.47], [9.89, 6.52, 4.52], [7.09, 9.58, 3.84], [5.57, 4.38, 8.76], [2.3, 9.07, 4.19], [1.44, 5.12, 8.41], [8.19, 1.05, 4.94], [5.14, 9.8, 0.1], [9.49, 4.57, 6.6], [4.08, 6.81, 7.81]], "Zr": [[8.32, 3.05, 5.57], [6.43, 5.1, 10.35], [6.05, 1.05, 0.78], [5.57, 5.6, 7.15], [3.0, 5.23, 4.62], [3.83, 6.66, 1.47], [0.81, 8.08, 4.78]]}}, "density": {"method": "The volume that VASP's r²SCAN+rVV10 gave after the learned potential's quench.", "known_error": "It was 4% from the measured density (root mean square) in 45 oxide glasses and dense films.", "g_per_cm3": 8.45}, "thermal_conductivity": {"method": "Calculated by the harmonic theory of Allen and Feldman, in r²SCAN+rVV10 without spin, by our plane-wave PAW DFT code. That relaxed the cell's atoms again at its volume, to 0.003 eV/Å, and found its force constants by perturbation theory, at 500 eV and Γ. They were interpolated to 4×4×4 wavevectors, with the long-ranged forces of the Born charges. A mode's diffusivity sums its couplings to the others by the heat flux, and we gave that sum's delta function a Gaussian's standard deviation of 1.2 meV, which is four spacings of the lower half of the modes. The modes have Bose–Einstein statistics, and the structure is frozen at every temperature. Anharmonicity, the long free paths of sound waves, any electrons' heat and a film's interfaces are left out.", "known_error": "It usually reads low, and it failed its check on films. For about 55 bulk oxide glasses at room temperature, it gave a median 0.8 of the measured value, and 0.65 to 1.1 for eight in ten. About a quarter of those were measured as diffusivities, which we multiplied by our own heat capacities. For 19 oxide and nitride films the median was 0.8 too, but that range was 0.5 to 1.6, and it predicted the changes between one laboratory's films no better than assuming none. In–Zn and In–Ga–Zn oxides read 0.45 to 0.75, and no oxide of Hf or Zr could be checked. Other temperatures are nearly unchecked, and the cold values can be much lower still, as Si₃N₄'s was at 100 K.", "at_300_k_w_per_m_k": 0.889, "along_x_y_and_z_at_300_k_w_per_m_k": [0.883, 0.89, 0.893], "by_temperature_w_per_m_k": {"100 K": 0.408, "150 K": 0.581, "200 K": 0.717, "250 K": 0.816, "300 K": 0.889, "400 K": 0.98, "500 K": 1.03, "600 K": 1.06}}, "dielectric_response": {"method": "Perturbation theory in r²SCAN+rVV10 by our DFT code, on a shifted 2×2×2 mesh, with the ions' part from the harmonic modes at Γ. One soft mode can dominate that part in a cell.", "known_error": "These weren't themselves checked against measurements. In 356 oxide cells both constants were a median 2% above those of a method in VASP, whose static constant erred by about 25% against measured oxides. That one was 1.6 to 1.8 times too high for five of nine films with much La or Zr, and only 0.4 to 0.6 of the four highest measured constants, those of Nb₂O₅, SrTa₂O₆, LaLuO₃ and a bismuth borate.", "electronic_dielectric_constant": 4.41, "static_dielectric_constant": 19.1, "mean_born_charges_e": {"Al": 3.11, "Hf": 4.98, "O": -2.48, "Zr": 5.12}}, "run_times": ["r²SCAN+rVV10 relaxation, perturbation theory with a field and Allen–Feldman sums in our DFT code (98 atoms): 755 s on 16 vCPUs (AMD EPYC)."]}